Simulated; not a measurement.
{"formula": "BaLaBr5", "space_group": "C2/c", "property": "spin–orbit splittings at the band edges", "method": {"name": "r²SCAN with spin–orbit coupling", "program": "dft", "known_error": "In our tests on 11 semiconductors with no atom heavier than tellurium, r²SCAN's split-off energies were typically 5% under the measured ones (in Carrier and Wei, arXiv:cond-mat/0403409), while its gaps are usually too narrow, and its spin splittings have had only one test against measurement (Sakano et al., arXiv:1205.3005)."}, "notes": ["The bands, and so the gap, were made self-consistent with spin–orbit coupling, with no atom moved.", "The crystal has an inversion, which with time reversal keeps every level twofold, so no band's spins are split.", "Coordinates of k are in the reciprocal axes of the conventional cell.", "The remaining notes are on the crystal's structure and ground state.", "The gap of a halide in r²SCAN+rVV10 is typically 25 to 35% too narrow, by our tests."], "values": {"r²SCAN_gap_without_the_coupling_eV": 3.59, "r²SCAN_gap_with_the_coupling_eV": 3.46, "valence_top_at": "Γ", "conduction_bottom_at": "near k = (0.5, 0.17, 0)", "valence_spin_splitting_meV": 0, "valence_spin_splitting_coefficient_α_eV_Å": 0, "conduction_spin_splitting_meV": 0, "conduction_spin_splitting_coefficient_α_eV_Å": 0}, "structure": {"cell": {"a": 5.898, "b": 20.629, "c": 7.306, "beta": 93.13}, "sites": [["Ba", "4e", 0, 0.174, 0.25], ["La", "4e", 0, 0.4209, 0.25], ["Br", "4e", 0, 0.8683, 0.25], ["Br", "8f", 0.0053, 0.3066, 0.991], ["Br", "8f", 0.25, 0.4645, 0.6047]], "relaxed_in": "r²SCAN+rVV10", "starting_structure": "a calculated one from the Alexandria database"}, "ground_state": {"method": "r²SCAN+rVV10", "program": "dft", "energy_above_hull_meV_per_atom": 13, "magnetic_order": "none"}, "notes_on_the_results": {"notes": ["Without the coupling, neither edge is a threefold level that lies clear of the other bands, so no split-off energy is given."]}, "run_times": {"this_property": ["r²SCAN single point (14 atoms, 24 k-points): 10 s on 4 vCPUs (Intel Xeon).", "r²SCAN single point (14 atoms, 108 k-points): 14 s on 16 vCPUs (Intel Xeon).", "r²SCAN single point with band energies, 2 runs (14 atoms, 24 k-points): 10 s (bands at 32 k-points) and 13 s (bands at 81 k-points) on 16 vCPUs (Intel Xeon).", "r²SCAN+SOC single point with band energies (14 atoms, 24 k-points, with a search for the band edges over many further k-points): 17 s on 16 vCPUs (Intel Xeon).", "Together these used 15 vCPU-minutes."]}}